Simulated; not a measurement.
{"formula": "RbAg5F8", "space_group": "C2/m", "property": "magnetocrystalline anisotropy and orbital moments", "method": {"name": "r²SCAN with spin–orbit coupling, by second variation with a local stand-in for r²SCAN's exchange–correlation kernel in the spins' response", "program": "dft", "known_error": "On 20 ferromagnetic metals in our tests, given their measured structures and orders, it had the measured easy direction for 15 and the anisotropy constant within a factor of two for 10, but another order can reverse its sign."}, "notes": ["These values belong to the calculated collinear order, which may well not be the real one, and another order would have others.", "The finest k-mesh has 1,800 points, with 123 empty bands and a smearing of 0.1 eV.", "An element's sites are numbered as they come in the structure.", "The remaining notes are on the crystal's structure and ground state.", "Without a U, r²SCAN can turn an insulating oxide or halide with moments into a metal.", "r²SCAN can give a metal moments that are too large, or that the real one lacks, and can choose the wrong order."], "caution": "The crystal's structure or ground state is in some doubt; see the notes after the results.", "structure": {"cell": {"a": 14.942, "b": 3.555, "c": 8.613, "beta": 110.06}, "sites": [["Rb", "2a", 0, 0, 0], ["Ag", "2d", 0, 0.5, 0.5], ["Ag", "4i", 0.1503, 0, 0.4352], ["Ag", "4i", 0.1997, 0, 0.8265], ["F", "4i", 0.0514, 0, 0.6772], ["F", "4i", 0.3033, 0, 0.3757], ["F", "4i", 0.3382, 0, 0.0152], ["F", "4i", 0.3965, 0, 0.7235]], "relaxed_in": "r²SCAN", "starting_structure": "a calculated one from the Alexandria database"}, "values": {"anisotropy_constant_MJ_per_m3": null}, "ground_state": {"method": "r²SCAN", "program": "dft", "energy_above_hull_meV_per_atom": 59, "magnetic_order": "ferromagnetic", "kind_of_order_is_decided_in_this_method": false}, "notes_on_the_results": {"notes": ["None of the figures below is given as a value, since it is an oxide or a halide that comes out as a metal, which is often false and then spoils the anisotropy.", "Spin–orbit coupling is added to the collinear state by second variation. In r²SCAN the spin moments within atomic spheres are Ag1 0.17, Ag2 0.22, Ag3 0.31, F1 0.11, F2 0.09, F3 0.09, F4 0.09 μB. The net spin moment gives μ₀M = 0.11 T.", "The easiest direction comes out as [−0.10 0 1]. Spins along [1 0 0.86] cost 0.173 meV per magnetic atom more, and along b, the hardest, 0.297. The barrier between the first two is K = 0.65 MJ/m³, to within about 0.43 from the k-points and their smearing.", "Orbital moments within atomic spheres, in second variation, with the spins along [−0.10 0 1] and then along [1 0 0.86], and positive where parallel to the atom's spin: Ag1 0.066 and 0.059; Ag2 0.056 and 0.071; Ag3 0.110 and 0.016; F1 −0.014 and −0.002; F2 −0.003 and −0.003; F3 −0.006 and 0.000; F4 −0.005 and −0.007 μB.", "The remaining notes are on the crystal's structure and ground state.", "The magnetic order is undecided, since the lowest states are too close to rank with confidence.", "The ground state's Fermi level lies about 0.3 eV below a gap of about 1.4 eV, with 2 holes between them for every 14 atoms."]}, "run_times": {"this_property": ["r²SCAN single point with force-theorem magnetic anisotropy, 2 runs (14 atoms, 225 k-points, spin-polarised): 1.9 min and 4.5 min (1,800-point k-mesh for the non-self-consistent bands) on 16 vCPUs (Intel Xeon).", "pymatgen, Ewald sums of magnetic dipoles: 1 s on 4 vCPUs (Intel Xeon).", "Together these used 1.7 vCPU-hours."]}}